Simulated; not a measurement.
{"formula": "KAlBr6", "space_group": "P1", "property": "relaxed structure and formation energy", "method": {"name": "r²SCAN+rVV10", "program": "dft"}, "notes": ["The hull is built from a list of measured and predicted phases of these elements, in the same method. Most of those were relaxed by a learned potential and then loosely by DFT, which in a few left the potential's cell as it was.", "A label such as Br1 counts that element's sites, in the structure's order.", "The formation energy is relative to bcc K, fcc Al and solid Br₂.", "Our list of phases has no other structure of this formula, so none was compared.", "The gap of a halide in r²SCAN+rVV10 is typically 25 to 35% too narrow, by our tests."], "caution": "Some of these results are doubtful; see the notes after them.", "values": {"formation_energy_eV_per_atom": -1.148, "energy_above_hull_meV_per_atom": 31, "cohesive_energy_eV_per_atom": 2.84, "band_gap_eV": 2.46, "gap_is_direct": false, "least_direct_gap_eV": 2.52, "density_g_per_cm3": 3.38, "volume_Å3_per_atom": 33.54, "magnetic_order": "none", "dimensions_of_bonding": 3, "is_polar": true, "nearest_neighbours_Å": {"Al–Br": 2.29, "Br–Br": 2.39, "K–Br": 3.27}, "neighbours": {"K": "8 Br at 3.27 to 3.72 Å [1 more Br at 3.99 Å]", "Al": "4 Br at 2.29 to 2.35 Å [AlBr₄ tetrahedron, angles 106 to 114°]", "Br1, Br5 and Br6": "1 Al at 2.29 to 2.35 Å and 1 K at 3.27 to 3.36 Å", "Br2": "1 Br at 2.39 Å and 1 K at 3.47 Å", "Br3": "1 Al at 2.32 Å and 2 K at 3.36 and 3.41 Å", "Br4": "1 Br at 2.39 Å and 2 K at 3.57 and 3.72 Å"}, "shortest_distances_of_other_pairs_Å": {"K–Al": 3.98}, "lowest_mixture_of_other_formulas": [{"formula": "KAlBr4", "space_group": "Pnna", "share_of_atoms": 0.75, "formation_energy_eV_per_atom": -1.573, "structure_is_by_analogy": true}, {"formula": "Br2", "share_of_atoms": 0.25}], "energy_above_that_mixture_meV_per_atom": 31}, "structure": {"cell": {"a": 5.712, "b": 6.864, "c": 7.698, "alpha": 82.97, "beta": 105.21, "gamma": 112.84}, "sites": [["K", "1a", 0, 0, 0], ["Al", "1a", 0.1418, 0.9345, 0.5339], ["Br", "1a", 0.2703, 0.7763, 0.3514], ["Br", "1a", 0.2184, 0.5408, 0.9131], ["Br", "1a", 0.4754, 0.1104, 0.7721], ["Br", "1a", 0.5795, 0.4945, 0.1288], ["Br", "1a", 0.9658, 1.1703, 0.3745], ["Br", "1a", 0.8246, 0.6666, 0.6621]], "relaxed_in": "r²SCAN+rVV10", "before_relaxation": {"source": "a calculated one from the Open Quantum Materials Database", "space_group": "P1", "cell": {"a": 5.786, "b": 6.552, "c": 8.42, "alpha": 90.69, "beta": 105.23, "gamma": 92.93}, "sites": [["K", "1a", 0, 0, 0], ["Al", "1a", 0.0545, 0.7869, 0.5348], ["Br", "1a", 0.2157, 0.5591, 0.384], ["Br", "1a", 0.3324, 0.5031, 0.9437], ["Br", "1a", 0.3435, 0.0062, 0.7088], ["Br", "1a", 0.7277, 0.4847, 0.1281], ["Br", "1a", 0.7906, 0.9925, 0.3613], ["Br", "1a", 0.8578, 0.5986, 0.7027]]}}, "notes_on_the_results": {"notes": ["DFT reaches this structure both by itself and after a learned potential has taken the relaxation's first steps. No distortion of lower symmetry was looked for, except any that an order of spins or orbitals brings, so the crystal may be unstable against one.", "The crystal's relaxation moved far from the starting structure.", "No moments survive from a start with parallel spins.", "The band gap is indirect, from the zone-boundary point k = (0.5, −0.5, 0) to a point near k = (0.15, −0.07, 0.23). The least direct gap lies at a point near k = (−0.34, 0.38, 0.13). Here k is in the reciprocal axes of the conventional cell."], "on_the_method": {"known_error": "On compounds with a large volume per atom in our tests, it missed measured formation enthalpies by 0.06 eV per atom and volumes by 1.7% on average. Its competing phases and elements may have used any of our builds. Put on one zero, their energies agreed within 0.13 meV per atom in nine of ten, but about one magnetic run in fifty ended in another state."}}, "run_times": {"relaxation_and_ground_state": ["The learned potential PET-MAD, first guess at the structure, which DFT may not use (8 atoms): 12 s on 4 vCPUs (AMD EPYC).", "r²SCAN+rVV10 single point, 2 runs (8 atoms): 4 s (48 k-points, spin-polarised) and 4 s (168 k-points) on 16 vCPUs (AMD EPYC).", "r²SCAN+rVV10 single point (8 atoms, 32 k-points, spin-polarised): 19 s on 4 vCPUs (Intel Xeon).", "r²SCAN+rVV10 relaxation, 3 runs (8 atoms): from 7 s (24 k-points, 2 steps) to 29 s (48 k-points, 12 steps) on 16 vCPUs (Intel Xeon), summing to 56 s.", "r²SCAN+rVV10 single point with band energies, 2 runs (8 atoms, 48 k-points): 3 s (bands at 55 k-points) and 15 s (bands at 155 k-points) on 16 vCPUs.", "r²SCAN+rVV10 single point with band energies (8 atoms, 48 k-points, bands at 30 k-points): 18 s on 4 vCPUs (Intel Xeon).", "Together these used 25 vCPU-minutes."]}}